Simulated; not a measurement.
{"formula": "SrMg3TiN4", "space_group": "I4_1/a", "property": "point defect", "of": {"defect": "V on Mg's site", "site": ["Mg", "16f", 0.0237, 0.4078, 0.0626]}, "method": {"name": "r²SCAN supercell at one k-point, searched from several starting structures in PBEsol, relaxed in VASP, given its energies by single points in our DFT code, corrected for its size, and set against HSE06's band edges", "program": "VASP 6.6.1 for the supercells' structures, with our DFT code for their energies, our DFT code for the band edges and the permittivity, and pydefect 0.10.1 for the correction", "known_error": "Twenty-nine levels of Ti to Cu, nearly all in tetrahedral semiconductors, were 0.2 eV from measured ones on average, but both in gaps of over 3.5 eV were 0.8 too high; formation energies were 0.5 eV off for Schottky and Frenkel pairs, nearly all in halides, and a like calculation of neutral oxygen vacancies was 0.8 eV off. All those tests but the oxygen vacancies' had VASP's energies for the supercells, and not our DFT code's. The cells weren't relaxed again in our DFT code, which would usually change the energies only slightly. A capture's relaxation and emission peak are more sensitive to that."}, "notes": ["The remaining notes are on the crystal's structure and ground state.", "The gap in r²SCAN is typically 20 to 30% too narrow, by our tests."], "values": {"host_band_gap_eV": 3.59, "stable_charges": [3, 2, 1, 0, -1, -2], "transition_levels": [{"charges": "+3/+2", "above_valence_band_eV": 1.76, "below_conduction_band_eV": 1.84}, {"charges": "+2/+1", "above_valence_band_eV": 2.07, "below_conduction_band_eV": 1.52}, {"charges": "+1/0", "above_valence_band_eV": 2.98, "below_conduction_band_eV": 0.61}, {"charges": "0/-1", "above_valence_band_eV": 3.19, "below_conduction_band_eV": 0.41}, {"charges": "-1/-2", "above_valence_band_eV": 3.56, "below_conduction_band_eV": 0.03}], "formation_energy_with_fermi_level_at_valence_band_top_eV": {"+3": -5.08, "+2": -3.32, "+1": -1.25, "0": 1.73, "-1": 4.91, "-2": 8.47, "-3": 12.37}, "formation_energy_with_fermi_level_in_mid_gap_eV": 0.27, "growth_for_these_energies": {"favours_the_defect": "most", "chemical_potentials_from_elements_at_0_K_eV": {"V": -0.55, "Mg": -0.13}, "in_equilibrium_with": ["solid V₂N from the Materials Project", "solid MgTi₃N₄ from Alexandria", "solid MgTiN₂ from the Materials Project", "solid Sr₂VN₃ from the Materials Project"]}, "unpaired_electrons": {"+3": 0, "+2": 1, "+1": 2, "0": 3, "-1": 4, "-2": null}, "capture_of_a_carrier": {"charge_before": 3, "captures": "electron", "zero_phonon_line_eV": 1.84, "relaxation_energy_eV": 0.64, "mean_phonon_energy_meV": 79, "huang_rhys_factor": 8.2, "classical_barrier_to_nonradiative_capture_eV": 0.55, "emission_peak_if_radiative_eV": 1.19, "emission_width_at_300_K_eV": 0.56}}, "structure": {"origin_choice": 2, "cell": {"a": 11.845, "c": 13.731}, "sites": [["Sr", "16f", 0.2446, 0.0042, 0.3155], ["Mg", "16f", 0.0158, 0.4021, 0.8177], ["Mg", "16f", 0.023, 0.4083, 0.5596], ["Mg", "16f", 0.0237, 0.4078, 0.0626], ["Ti", "16f", 0.0273, 0.4205, 0.31], ["N", "16f", 0.0631, 0.0862, 0.4276], ["N", "16f", 0.0657, 0.0787, 0.1943], ["N", "16f", 0.0758, 0.0759, 0.6864], ["N", "16f", 0.0848, 0.0837, 0.9422]], "relaxed_in": "r²SCAN", "starting_structure": "a guess, made by putting other elements into another crystal's structure, and relaxing or resizing it with learned potentials"}, "ground_state": {"method": "r²SCAN", "program": "our DFT code", "energy_above_hull_meV_per_atom": 0, "magnetic_order": "none"}, "notes_on_the_results": {"notes": ["Charges from +3 to −3 were calculated, in a supercell of 72 atoms whose images lie 10.8 Å apart. There, at one mean-value k-point, away from Γ, VASP relaxed 39 defect structures with PBEsol, and then, with r²SCAN, the best at each charge that the defect held. A relaxation stops, often at its first step in the second functional, once it is predicted to gain under 4 meV more in the first or 8 meV in the second, and that gain is counted. One that runs out of steps may have up to 50 meV left. The size correction (after Kumagai and Oba) uses a static permittivity of 15 to 22 by axis. Of three sites it is on the one that is lowest at a charge of +3, by 0.37 and 0.47 eV in PBEsol. Its other charges were started only there, and on another site its levels may differ.", "Aligned by the mean electrostatic potential, HSE06's valence-band top lies 0.51 eV below r²SCAN's, and its conduction-band bottom 0.03 eV above r²SCAN's, whose gap is 3.06 eV with the supercell's settings. Unless it is said below, a deep level stays put while those edges move, so its depth changes by that edge's shift.", "The formation energies and levels are from single points in our DFT code with r²SCAN, at the same k-point, on the structures that VASP relaxed: the perfect cell's and the defect's at charges of +3, +2, +1, 0, −1, −2 and −3. The elements' energies are our DFT code's too, as the chemical potentials are. The structures, the spins, the orbitals that decide which states count and the relaxation that follows a capture are VASP's. So are r²SCAN's own gap and band edges above.", "At a charge of +3, it has 4 N at 1.83 to 1.86 Å, where Mg had 4 N at 2.06 to 2.21 Å. At a charge of +2, with one unpaired electron and 83% of the atoms' spin on one V, it has 4 N at 1.86 to 1.96 Å, where Mg had 4 N at 2.06 to 2.21 Å. At a charge of +1, with two unpaired electrons and 86% of the atoms' spin on one V, it has 4 N at 1.97 to 2.08 Å, where Mg had 4 N at 2.06 to 2.21 Å. At a charge of 0, with three unpaired electrons and 80% of the atoms' spin on one V, it has 4 N at 2.01 to 2.31 Å, where Mg had 4 N at 2.06 to 2.21 Å. At a charge of −1, with four unpaired electrons and 77% of the atoms' spin on one V, it has 4 N at 2.07 to 2.43 Å, where Mg had 4 N at 2.06 to 2.21 Å.", "At a charge of +3 the defect can capture an electron from the conduction-band bottom, which frees 1.84 eV. The atoms then move, by 1.2 amu^½ Å in mass-weighted distance, and give 0.64 eV to phonons, so the emission peaks at 1.19 eV. Of that relaxation, 0.28 eV is the correction for the cell's size, mostly for the ions' polarisation beyond it. The motion and its forces are only those within the cell. By the forces that set off that motion, the phonons' mean energy is 79 meV, and so the Huang–Rhys factor is 8.2. That makes the band 0.53 eV wide at half its height in the cold, and 0.56 eV at 300 K. The two states' parabolas cross 0.55 eV up, which is the classical barrier to capture without light. Any error in HSE06's gap passes into these energies. Stiff modes rule the phonons' mean energy, so the Huang–Rhys factor is a lower bound. This isn't the light of a transition within V's own d or f shells, which wasn't calculated. In our tests in GaN, this method's emission peaks were 0.15 to 0.9 eV too low.", "Where V has a partly filled d or f shell, its levels are less sure, since r²SCAN misplaces such a shell. The spin isn't settled, since with five unpaired electrons the charge of −2 lies only about 0.03 eV higher than with three. That near the conduction-band bottom, and at so high a charge, (−1/−2) may not lie in the gap at all, given the error of the correction for the cell's size.", "N₂ is taken as no richer than at 1000 K and 1 bar, and all else is at 0 K. With the Fermi level less than 1.69 eV above the valence-band top its energy is below zero, so it would form until it had pushed the Fermi level back.", "The charge 0 is stable by only 0.10 eV, which is within this method's error, so it may not be stable at all. Its structure at a charge of −2 isn't described here, and may differ by bonds that are broken or made. Only the nearest neighbours are listed, so longer bonds may be left out. HSE06 often makes so wide a gap too narrow, by a few tenths of an eV or, in the widest, by over 2 eV, so levels may lie further from one edge or both than is given, and one just inside the true gap may be missed. The edges' error also passes into the formation energies of charged states, and of those with a shallow or localised carrier."]}, "run_times": {"this_property": ["Our DFT code, r²SCAN single point (72 atoms, 16 k-points): 14 s on 16 vCPUs (Intel Xeon).", "Our DFT code, HSE06 single point with band energies (72 atoms, 2×2×2 k-mesh, bands at 2 k-points): 4.5 min on 32 vCPUs (Intel Xeon).", "Our DFT code, r²SCAN single point with band energies (72 atoms, 3×3×3 k-mesh, bands at 4 k-points): 13 s on 16 vCPUs (AMD EPYC).", "Our DFT code, r²SCAN DFPT Γ-point phonons, permittivity and Born charges with their ground state (72 atoms, 16 k-points, further k-points of its own for the field's response): 10 min on 16 vCPUs (Intel Xeon).", "pydefect, finite-size charge corrections, 45 runs: 2 to 3 s each on 4 vCPUs, summing to 95 s.", "Our DFT code, r²SCAN single point, 8 runs (72 atoms, 1 k-point): from 25 s to 80 s (spin-polarised, charged cell) on 4 vCPUs (Intel Xeon), summing to 7.2 min.", "Its runs, timed or not, include those on the perfect crystal, and any on an element, but not those behind its hull of competing phases."]}}